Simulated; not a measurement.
{"formula": "LaCo2Cu", "space_group": "Pmmn", "property": "relaxed structure and formation energy", "method": {"name": "r²SCAN", "program": "dft", "known_error": "On magnetic metals in our tests, it missed measured formation enthalpies by 0.08 eV per atom and volumes by 2% on average. Its competing phases and elements may have used any of our builds. Put on one zero, their energies agreed within 0.13 meV per atom in nine of ten, but about one magnetic run in fifty ended in another state."}, "notes": ["A learned potential took the relaxation's first steps, and DFT finished it. No distortion of lower symmetry was looked for, except any that an order of spins or orbitals brings, so the crystal may be unstable against one.", "The hull is built from a list of measured and predicted phases of these elements, in the same method. Most of those were relaxed by a learned potential and then loosely by DFT, which in a few left the potential's cell as it was.", "In our tests the cohesive energies of 22 transition metals missed by 0.4 eV per atom on average, and a compound carries its elements' errors in proportion.", "The states at the Fermi level are averaged over about 0.1 eV.", "The formation energy is relative to double hcp La, ferromagnetic fcc Co (lower in r²SCAN than its usual form) and fcc Cu.", "Our list of phases has no other structure of this formula, so none was compared.", "r²SCAN puts the magnetic metals Cr, Fe and Co too low in energy beside many of their compounds, so one that has been made can seem unstable, most of all where that element is among its competing phases. In our tests, the formation energies of CoSb, Co₂P, Zr₂Co, HfCo₂, FeGe, FeSi and Cr₃Si lay about 0.1 to 0.2 eV per atom above measured ones, but those of Pt's alloys with Cr or Fe (CrPt₃, FePt, FePt₃ and Fe₃Pt) lay about as far below.", "r²SCAN can give a metal moments that are too large, or that the real one lacks, and can choose the wrong order."], "structure": {"origin_choice": 2, "cell": {"a": 4.123, "b": 6.532, "c": 5.401}, "sites": [["La", "2a", 0.25, 0.25, 0.1108], ["Co", "4e", 0.25, 0.0689, 0.5726], ["Cu", "2b", 0.25, 0.75, 0.3421]], "relaxed_in": "r²SCAN", "before_relaxation": {"source": "a calculated one from the Alexandria database", "space_group": "Pmmn", "origin_choice": 2, "cell": {"a": 4.135, "b": 6.567, "c": 5.333}, "sites": [["La", "2a", 0.25, 0.25, 0.121], ["Co", "4e", 0.25, 0.0645, 0.5802], ["Cu", "2b", 0.25, 0.75, 0.3349]]}}, "values": {"formation_energy_eV_per_atom": 0.03, "energy_above_hull_meV_per_atom": 121, "cohesive_energy_eV_per_atom": 4.29, "band_gap_eV": 0.0, "states_at_fermi_level_per_eV_per_atom": 0.48, "unenhanced_sommerfeld_coefficient_mJ_per_K2_per_mol_of_atoms": 1.14, "density_g_per_cm3": 7.31, "volume_Å3_per_atom": 18.18, "magnetic_order": "antiferromagnetic", "kind_of_order_is_decided_in_this_method": true, "net_moment_μB_per_formula_unit": 0.0, "dimensions_of_bonding": 3, "is_polar": false, "nearest_neighbours_Å": {"Co–Co": 2.37, "Co–Cu": 2.42, "La–Co": 2.76}, "neighbours": {"La": "8 Co (2 at 2.76, 2 at 3.14 and 4 at 3.39 Å, the nearest two 51° apart) and 4 Cu (2 at 3.20 and 2 at 3.50 Å)", "Co": "3 Co (1 at 2.37 and 2 at 2.38 Å), 3 Cu (2 at 2.42 and 1 at 2.43 Å) and 4 La (1 at 2.76, 1 at 3.14 and 2 at 3.39 Å)", "Cu": "6 Co (4 at 2.42 and 2 at 2.43 Å) and 4 La (2 at 3.20 and 2 at 3.50 Å)"}, "lowest_mixture_of_other_formulas": [{"formula": "LaCo3", "space_group": "R-3m", "share_of_atoms": 0.45, "formation_energy_eV_per_atom": -0.036, "structure_is_from": "Alexandria"}, {"formula": "LaCu2", "space_group": "P6/mmm", "share_of_atoms": 0.375, "formation_energy_eV_per_atom": -0.195, "structure_is_from": "the Materials Project"}, {"formula": "LaCo13", "space_group": "Fm-3c", "share_of_atoms": 0.175, "formation_energy_eV_per_atom": -0.012, "structure_is_from": "the Materials Project"}], "energy_above_that_mixture_meV_per_atom": 121}, "run_times": {"relaxation_and_ground_state": ["The learned potential PET-OMat, first guess at the structure, which DFT may not use (8 atoms): 13 s on 4 vCPUs (AMD EPYC).", "r²SCAN single point, 8 runs (8 atoms): from 18 s (300 k-points, light settings) to 55 s (300 k-points, spin-polarised, light settings) on 4 vCPUs (Intel Xeon), summing to 4.5 min.", "r²SCAN single point, 18 runs (spin-polarised): from 14 s (16 atoms, 150 k-points, light settings) to 81 s (16 atoms, 288 k-points) on 16 vCPUs, summing to 9.7 min.", "r²SCAN relaxation, 3 runs (spin-polarised): from 29 s (8 atoms, 280 k-points, 5 steps) to 3.4 min (16 atoms, 140 k-points, 14 steps) on 16 vCPUs (Intel Xeon), summing to 5.0 min.", "r²SCAN single point with band energies (16 atoms, 288 k-points, bands at 165 k-points, spin-polarised): 86 s on 16 vCPUs (Intel Xeon).", "Together these used 4.6 vCPU-hours."]}}